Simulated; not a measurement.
{"formula": "Mn3Te2Se2", "space_group": "C2/m", "property": "electric field gradients and quadrupole couplings", "method": {"name": "r²SCAN", "program": "dft", "known_error": "In our tests on 74 crystals, none a known magnet or with a U, 83 quadrupole couplings lay typically 10% from the measured ones, but small ones can be far off, and in four salts with nearly degenerate d orbitals Fe's Mössbauer splittings were mostly 1.6 to 3 times too large."}, "notes": ["The gradients are for atoms at rest. Vzz is the tensor's principal value of largest size. A coupling is the size of eQVzz/h, for the isotope's tabulated quadrupole moment Q (Stone, IAEA, INDC(NDS)-0833, 2021). A site's number counts its element's sites in the structure's order.", "Spin–orbit coupling is left out, which can move the gradients at and beside Te. In our tests it moved some heavy elements' by next to nothing, and Bi's in Bi₂Se₃ by over half.", "The gradients are those of the magnetic state, whose order, uneven filling of the orbitals or slight distortion can give a site a gradient or an asymmetry that the structure's symmetry forbids. Where it makes a site's atoms differ, the largest is given. An NQR line leaves out the hyperfine field of that order, which would split it.", "The remaining notes are on the crystal's structure and ground state.", "Without a U, r²SCAN can turn an insulating sulfide or selenide with moments into a metal, as r²SCAN did GaV₄S₈ in our tests, though most such metals had no gap in HSE06 either.", "r²SCAN can give a metal moments that are too large, or that the real one lacks, and can choose the wrong order.", "r²SCAN's large moments on Mn made several metals' volumes over 5% too large in our tests."], "caution": "Some of these results are doubtful; see the notes after them.", "structure": {"cell": {"a": 14.107, "b": 3.979, "c": 6.631, "beta": 118.61}, "sites": [["Mn", "2a", 0, 0, 0], ["Mn", "4i", 0.2671, 0, 0.2115], ["Te", "4i", 0.3642, 0, 0.6962], ["Se", "4i", 0.119, 0, 0.8006]], "relaxed_in": "r²SCAN", "starting_structure": "a calculated one from the Alexandria database"}, "values": {"sites": {"Mn1": {"Vzz_1e21_V_per_m2": -2.93, "asymmetry": 0.22, "Vzz_axis": "towards a neighbouring Se", "isotope": "55Mn", "quadrupole_coupling_size_MHz": 23.4, "highest_NQR_line_MHz": 6.95}, "Mn2": {"Vzz_1e21_V_per_m2": 1.45, "asymmetry": 0.33, "Vzz_axis": "at 70° to its shortest bond (to Se)", "isotope": "55Mn", "quadrupole_coupling_size_MHz": 11.6, "highest_NQR_line_MHz": 3.4}, "Te": {"Vzz_1e21_V_per_m2": -14.6, "asymmetry": 0.63}, "Se": {"Vzz_1e21_V_per_m2": 4.39, "asymmetry": 0.1}}}, "ground_state": {"method": "r²SCAN", "program": "dft", "energy_above_hull_meV_per_atom": 68, "magnetic_order": "antiferromagnetic"}, "notes_on_the_results": {"notes": ["By Löwdin's projections, Mn1's d orbitals hold 5.43 electrons, and dxy + dx²−y² − (dxz + dyz)/2 − dz² is −0.03, with z along the axis of Vzz; Mn2's d orbitals hold 5.42 electrons, and dxy + dx²−y² − (dxz + dyz)/2 − dz² is +0.03, with z along the axis of Vzz. These counts move charge from anions to cations, so they compare only between sites with like neighbours, and to about 0.03 electron. A positive imbalance makes Vzz more positive, but uneven p orbitals, which aren't counted, often outweigh it.", "At Te and Se, a coarser mesh of k-points may change the gradient by up to a quarter, or by 0.04 × 10²¹ V/m² where it is small.", "The remaining notes are on the crystal's structure and ground state.", "Against the structure on which the magnetic orders were first compared, the lowest one's relaxation strains the crystal by up to 3.5% and shifts atoms by up to 0.12 Å."]}, "run_times": {"this_property": ["r²SCAN single point with electric field gradients, 2 runs (14 atoms, spin-polarised): 64 s (320 k-points) and 84 s (735 k-points) on 16 vCPUs (Intel Xeon).", "r²SCAN single point (14 atoms, 288 k-points, spin-polarised): 85 s on 16 vCPUs (Intel Xeon).", "Together these used 62 vCPU-minutes."]}}